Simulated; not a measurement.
{"material": "amorphous Sc₀.₅Zr₀.₅O₁.₅N₀.₁₇ on GaN", "family": "amorphous insulators on GaN and silicon carbide", "design": {"channel": "GaN", "host": "Sc", "guest": "Zr", "share": 0.5, "nitrogen": 0.1}, "what": "one periodic stack of amorphous Sc₀.₅Zr₀.₅O₁.₅N₀.₁₇ and GaN(0001), with two interfaces", "formula": "Ga120Sc20Zr20H18N128O67", "method": "Quenched from the melt with the learned potential PET-MAD, and partly relaxed in r²SCAN with the channel's inner planes held. The barriers use this stack's line-up, HSE06 edges for the channel, and dielectric-dependent PBE0 edges for the vibrating glass. The channel is two mirrored halves, whose backs are capped with hydrogen and face each other across a gap.", "check_against_measurements": {"summary": "Barriers for holes were compared with 18 photoemission values from three groups, mostly of simple oxides on GaN. A change of insulator within one group's values was 0.63 eV off, against 1.03 eV for predicting no change, but among the metal oxides alone it was hardly better than predicting no change. Barriers for electrons failed the same check (1.6 eV off, no better than no change), and oxynitrides, the interface's own dipole and the other properties are unchecked.", "properties": {"barrier for holes": {"bar": "missed, with an error in a change of 0.63 eV, where 0.5 was allowed and predicting no change gives 1.03", "least_change_taken_as_resolved": "0.65 eV"}}, "failed": {"barrier for electrons": "an error in a change of 1.63 eV, against a bar of 0.50 and 1.60 for predicting no change"}}, "known_limit": "Against 12 measured cases on GaN and SiC, ten of this method's conduction edges were within about 0.8 eV, as often high as low. MgO's was about 3 eV too low, and that of an oxide of Al and Ti 1.5 eV too high. So a change in the barrier for electrons between insulators was no better than predicting none.", "caveats": ["By our own rule, a cell is partly crystallised if its cations' strongest Bragg peak is over half a perfect crystal's. Glassy ones have 0.15 to 0.4 of it, and some lie between.", "The hybrid's gaps of these glasses can miss those of real films by about 2 eV either way. Silica's is 9.9 eV against a measured 8.9 (Afanas'ev and Stesmans, 2000), and MgO's barriers on GaN are 2.3 eV for holes and 0.1 for electrons, against a measured 1.2 and 2.8 (Supardan and colleagues, 2019)."], "against_photoemission": "This very pair wasn't compared. In the check's ZrO₂ on GaN, the insulator's conduction edge over the channel's valence edge is 0.32 eV below one group's measured value, and the barrier for holes is 0.75 eV above one group's measured value. Nitrogen moves the valence edge, and this design may miss by another amount.", "quench_ps": 13.8, "partly_crystallised": false, "strongest_bragg_peak_of_the_cations": 0.405, "barriers_ev": {"electrons": 0.956, "holes": 0.697}, "r2scan_gap_at_one_k_point_ev": 2.381, "largest_force_left_ev_angstrom": 0.155, "structure_from_learned_potential": {"lattice_angstrom": [[9.567, 5.524, 0.0], [-9.567, 5.524, 0.0], [0.0, 0.0, 44.567]], "sites_fractional": [["Ga", 0.0014, 0.4998, 0.6308], ["Ga", 0.1639, 0.8335, 0.6272], ["Ga", 0.0032, 0.0035, 0.6305], ["Ga", 0.1686, 0.3345, 0.6308], ["Ga", 0.3342, 0.6686, 0.6285], ["Ga", 0.3351, 0.168, 0.6296], ["Ga", 0.501, 0.5023, 0.6294], ["Ga", 0.6693, 0.8344, 0.63], ["Ga", 0.5048, 0.0047, 0.6279], ["Ga", 0.6679, 0.3339, 0.631], ["Ga", 0.8339, 0.6679, 0.6298], ["Ga", 0.8362, 0.1693, 0.6305], ["N", 0.1647, 0.6661, 0.6148], ["N", 0.3346, 0.0006, 0.615], ["N", 0.1679, 0.1681, 0.6153], ["N", 0.3337, 0.5007, 0.6149], ["N", 0.5038, 0.8363, 0.6151], ["N", 0.5028, 0.3355, 0.616], ["N", 0.6684, 0.6676, 0.6151], ["N", 0.8362, 0.003, 0.6159], ["N", 0.6709, 0.1701, 0.6154], ["N", 0.8346, 0.5012, 0.6162], ["N", 0.9981, 0.8352, 0.6152], ["N", 0.0019, 0.3343, 0.6157], ["Ga", 0.1659, 0.6657, 0.5711], ["Ga", 0.3336, 0.0004, 0.571], ["Ga", 0.1665, 0.167, 0.5716], ["Ga", 0.3331, 0.4995, 0.5713], ["Ga", 0.5009, 0.8336, 0.5712], ["Ga", 0.5007, 0.3338, 0.5717], ["Ga", 0.6669, 0.6668, 0.5714], ["Ga", 0.8339, 0.0007, 0.5718], ["Ga", 0.668, 0.1677, 0.5713], ["Ga", 0.8337, 0.5, 0.5719], ["Ga", 0.9991, 0.8337, 0.5712], ["Ga", 0.0004, 0.3334, 0.5718], ["N", 0.0, 0.5, 0.5569], ["N", 0.1667, 0.8333, 0.5569], ["N", 0.0, 0.0, 0.5569], ["N", 0.1667, 0.3333, 0.5569], ["N", 0.3333, 0.6667, 0.5569], ["N", 0.3333, 0.1667, 0.5569], ["N", 0.5, 0.5, 0.5569], ["N", 0.6667, 0.8333, 0.5569], ["N", 0.5, 0.0, 0.5569], ["N", 0.6667, 0.3333, 0.5569], ["N", 0.8333, 0.6667, 0.5569], ["N", 0.8333, 0.1667, 0.5569], ["Ga", 0.0, 0.5, 0.513], ["Ga", 0.1667, 0.8333, 0.513], ["Ga", 0.0, 0.0, 0.513], ["Ga", 0.1667, 0.3333, 0.513], ["Ga", 0.3333, 0.6667, 0.513], ["Ga", 0.3333, 0.1667, 0.513], ["Ga", 0.5, 0.5, 0.513], ["Ga", 0.6667, 0.8333, 0.513], ["Ga", 0.5, 0.0, 0.513], ["Ga", 0.6667, 0.3333, 0.513], ["Ga", 0.8333, 0.6667, 0.513], ["Ga", 0.8333, 0.1667, 0.513], ["N", 0.1667, 0.6667, 0.4986], ["N", 0.3333, 1.0, 0.4986], ["N", 0.1667, 0.1667, 0.4986], ["N", 0.3333, 0.5, 0.4986], ["N", 0.5, 0.8333, 0.4986], ["N", 0.5, 0.3333, 0.4986], ["N", 0.6667, 0.6667, 0.4986], ["N", 0.8333, 1.0, 0.4986], ["N", 0.6667, 0.1667, 0.4986], ["N", 0.8333, 0.5, 0.4986], ["N", 0.0, 0.8333, 0.4986], ["N", 1.0, 0.3333, 0.4986], ["Ga", 0.1667, 0.6667, 0.4547], ["Ga", 0.3333, 1.0, 0.4547], ["Ga", 0.1667, 0.1667, 0.4547], ["Ga", 0.3333, 0.5, 0.4547], ["Ga", 0.5, 0.8333, 0.4547], ["Ga", 0.5, 0.3333, 0.4547], ["Ga", 0.6667, 0.6667, 0.4547], ["Ga", 0.8333, 1.0, 0.4547], ["Ga", 0.6667, 0.1667, 0.4547], ["Ga", 0.8333, 0.5, 0.4547], ["Ga", 0.0, 0.8333, 0.4547], ["Ga", 1.0, 0.3333, 0.4547], ["N", 0.0, 0.5, 0.4404], ["N", 0.1667, 0.8333, 0.4404], ["N", 0.0, 0.0, 0.4404], ["N", 0.1667, 0.3333, 0.4404], ["N", 0.3333, 0.6667, 0.4404], ["N", 0.3333, 0.1667, 0.4404], ["N", 0.5, 0.5, 0.4404], ["N", 0.6667, 0.8333, 0.4404], ["N", 0.5, 0.0, 0.4404], ["N", 0.6667, 0.3333, 0.4404], ["N", 0.8333, 0.6667, 0.4404], ["N", 0.8333, 0.1667, 0.4404], ["Ga", 0.0, 0.5, 0.3965], ["Ga", 0.1667, 0.8333, 0.3965], ["Ga", 0.0, 0.0, 0.3965], ["Ga", 0.1667, 0.3333, 0.3965], ["Ga", 0.3333, 0.6667, 0.3965], ["Ga", 0.3333, 0.1667, 0.3965], ["Ga", 0.5, 0.5, 0.3965], ["Ga", 0.6667, 0.8333, 0.3965], ["Ga", 0.5, 0.0, 0.3965], ["Ga", 0.6667, 0.3333, 0.3965], ["Ga", 0.8333, 0.6667, 0.3965], ["Ga", 0.8333, 0.1667, 0.3965], ["N", 0.1667, 0.6667, 0.3821], ["N", 0.3333, 1.0, 0.3821], ["N", 0.1667, 0.1667, 0.3821], ["N", 0.3333, 0.5, 0.3821], ["N", 0.5, 0.8333, 0.3821], ["N", 0.5, 0.3333, 0.3821], ["N", 0.6667, 0.6667, 0.3821], ["N", 0.8333, 1.0, 0.3821], ["N", 0.6667, 0.1667, 0.3821], ["N", 0.8333, 0.5, 0.3821], ["N", 0.0, 0.8333, 0.3821], ["N", 1.0, 0.3333, 0.3821], ["H", 0.3333, 1.0, 0.3592], ["H", 0.1667, 0.1667, 0.3592], ["H", 0.3333, 0.5, 0.3592], ["H", 0.5, 0.8333, 0.3592], ["H", 0.6667, 0.6667, 0.3592], ["H", 0.6667, 0.1667, 0.3592], ["H", 0.8333, 0.5, 0.3592], ["H", 0.0, 0.8333, 0.3592], ["H", 1.0, 0.3333, 0.3592], ["Ga", 0.0023, 0.4989, 0.9983], ["Ga", 0.1675, 0.8326, 0.999], ["Ga", 0.0008, 0.9998, 0.0008], ["Ga", 0.1683, 0.3326, 0.0008], ["Ga", 0.3339, 0.6665, 0.9996], ["Ga", 0.3332, 0.1654, 0.9993], ["Ga", 0.5022, 0.5015, 0.0014], ["Ga", 0.6687, 0.835, 0.0023], ["Ga", 0.5009, 0.0001, 0.9999], ["Ga", 0.6662, 0.3332, 0.9992], ["Ga", 0.8338, 0.6645, 0.9998], ["Ga", 0.8351, 0.1709, 0.0005], ["N", 0.1668, 0.6669, 0.0137], ["N", 0.3326, 0.9987, 0.0139], ["N", 0.168, 0.1656, 0.0142], ["N", 0.3353, 0.5012, 0.0148], ["N", 0.4997, 0.8339, 0.0146], ["N", 0.4985, 0.332, 0.014], ["N", 0.6704, 0.668, 0.0152], ["N", 0.8363, 0.0024, 0.015], ["N", 0.6652, 0.1672, 0.0141], ["N", 0.8347, 0.4971, 0.0136], ["N", 0.0009, 0.8322, 0.0136], ["N", 0.0029, 0.336, 0.0146], ["Ga", 0.1665, 0.6665, 0.0578], ["Ga", 0.3331, 0.9996, 0.0579], ["Ga", 0.1672, 0.1667, 0.0582], ["Ga", 0.3337, 0.5005, 0.0584], ["Ga", 0.4995, 0.8334, 0.0584], ["Ga", 0.4998, 0.3328, 0.0581], ["Ga", 0.6676, 0.6668, 0.0587], ["Ga", 0.8341, 0.0007, 0.0586], ["Ga", 0.6663, 0.1668, 0.058], ["Ga", 0.8339, 0.4993, 0.0577], ["Ga", 0.0003, 0.833, 0.0579], ["Ga", 0.0005, 0.3343, 0.0582], ["N", 0.0, 0.5, 0.0726], ["N", 0.1667, 0.8333, 0.0726], ["N", 0.0, 0.0, 0.0726], ["N", 0.1667, 0.3333, 0.0726], ["N", 0.3333, 0.6667, 0.0726], ["N", 0.3333, 0.1667, 0.0726], ["N", 0.5, 0.5, 0.0726], ["N", 0.6667, 0.8333, 0.0726], ["N", 0.5, 0.0, 0.0726], ["N", 0.6667, 0.3333, 0.0726], ["N", 0.8333, 0.6667, 0.0726], ["N", 0.8333, 0.1667, 0.0726], ["Ga", 0.0, 0.5, 0.1166], ["Ga", 0.1667, 0.8333, 0.1166], ["Ga", 0.0, 0.0, 0.1166], ["Ga", 0.1667, 0.3333, 0.1166], ["Ga", 0.3333, 0.6667, 0.1166], ["Ga", 0.3333, 0.1667, 0.1166], ["Ga", 0.5, 0.5, 0.1166], ["Ga", 0.6667, 0.8333, 0.1166], ["Ga", 0.5, 0.0, 0.1166], ["Ga", 0.6667, 0.3333, 0.1166], ["Ga", 0.8333, 0.6667, 0.1166], ["Ga", 0.8333, 0.1667, 0.1166], ["N", 0.1667, 0.6667, 0.1309], ["N", 0.3333, 1.0, 0.1309], ["N", 0.1667, 0.1667, 0.1309], ["N", 0.3333, 0.5, 0.1309], ["N", 0.5, 0.8333, 0.1309], ["N", 0.5, 0.3333, 0.1309], ["N", 0.6667, 0.6667, 0.1309], ["N", 0.8333, 1.0, 0.1309], ["N", 0.6667, 0.1667, 0.1309], ["N", 0.8333, 0.5, 0.1309], ["N", 0.0, 0.8333, 0.1309], ["N", 1.0, 0.3333, 0.1309], ["Ga", 0.1667, 0.6667, 0.1748], ["Ga", 0.3333, 1.0, 0.1748], ["Ga", 0.1667, 0.1667, 0.1748], ["Ga", 0.3333, 0.5, 0.1748], ["Ga", 0.5, 0.8333, 0.1748], ["Ga", 0.5, 0.3333, 0.1748], ["Ga", 0.6667, 0.6667, 0.1748], ["Ga", 0.8333, 1.0, 0.1748], ["Ga", 0.6667, 0.1667, 0.1748], ["Ga", 0.8333, 0.5, 0.1748], ["Ga", 0.0, 0.8333, 0.1748], ["Ga", 1.0, 0.3333, 0.1748], ["N", 0.0, 0.5, 0.1892], ["N", 0.1667, 0.8333, 0.1892], ["N", 0.0, 0.0, 0.1892], ["N", 0.1667, 0.3333, 0.1892], ["N", 0.3333, 0.6667, 0.1892], ["N", 0.3333, 0.1667, 0.1892], ["N", 0.5, 0.5, 0.1892], ["N", 0.6667, 0.8333, 0.1892], ["N", 0.5, 0.0, 0.1892], ["N", 0.6667, 0.3333, 0.1892], ["N", 0.8333, 0.6667, 0.1892], ["N", 0.8333, 0.1667, 0.1892], ["Ga", 0.0, 0.5, 0.2331], ["Ga", 0.1667, 0.8333, 0.2331], ["Ga", 0.0, 0.0, 0.2331], ["Ga", 0.1667, 0.3333, 0.2331], ["Ga", 0.3333, 0.6667, 0.2331], ["Ga", 0.3333, 0.1667, 0.2331], ["Ga", 0.5, 0.5, 0.2331], ["Ga", 0.6667, 0.8333, 0.2331], ["Ga", 0.5, 0.0, 0.2331], ["Ga", 0.6667, 0.3333, 0.2331], ["Ga", 0.8333, 0.6667, 0.2331], ["Ga", 0.8333, 0.1667, 0.2331], ["N", 0.1667, 0.6667, 0.2475], ["N", 0.3333, 1.0, 0.2475], ["N", 0.1667, 0.1667, 0.2475], ["N", 0.3333, 0.5, 0.2475], ["N", 0.5, 0.8333, 0.2475], ["N", 0.5, 0.3333, 0.2475], ["N", 0.6667, 0.6667, 0.2475], ["N", 0.8333, 1.0, 0.2475], ["N", 0.6667, 0.1667, 0.2475], ["N", 0.8333, 0.5, 0.2475], ["N", 0.0, 0.8333, 0.2475], ["N", 1.0, 0.3333, 0.2475], ["H", 0.3333, 1.0, 0.2704], ["H", 0.1667, 0.1667, 0.2704], ["H", 0.3333, 0.5, 0.2704], ["H", 0.5, 0.8333, 0.2704], ["H", 0.6667, 0.6667, 0.2704], ["H", 0.6667, 0.1667, 0.2704], ["H", 0.8333, 0.5, 0.2704], ["H", 0.0, 0.8333, 0.2704], ["H", 1.0, 0.3333, 0.2704], ["O", 0.9025, 0.9004, 0.8509], ["Sc", 0.5072, 0.1737, 0.9323], ["Zr", 0.181, 0.4818, 0.9343], ["O", 0.5026, 0.0155, 0.6706], ["Zr", 0.664, 0.5055, 0.9311], ["O", 0.1244, 0.3841, 0.8918], ["O", 0.1782, 0.3422, 0.9598], ["Sc", 0.2669, 0.2049, 0.8089], ["O", 0.697, 0.8355, 0.6708], ["O", 0.1662, 0.0045, 0.7245], ["O", 0.6584, 0.6789, 0.84], ["O", 0.1747, 0.492, 0.7248], ["Sc", 0.5294, 0.8381, 0.7479], ["O", 0.6739, 0.8464, 0.9608], ["Zr", 0.9846, 0.0906, 0.8687], ["N", 0.9725, 0.6363, 0.7861], ["O", 0.4286, 0.1922, 0.786], ["Sc", 0.5788, 0.2951, 0.8678], ["O", 0.2825, 0.762, 0.8477], ["O", 0.1576, 0.8338, 0.6696], ["O", 0.883, 0.8256, 0.7875], ["O", 0.0018, 0.9997, 0.9579], ["Sc", 0.8271, 0.6468, 0.7589], ["Zr", 0.9847, 0.2665, 0.8066], ["O", 0.0004, 0.709, 0.8472], ["N", 0.5058, 0.9826, 0.781], ["Zr", 0.331, 0.8467, 0.6874], ["Sc", 0.1338, 0.6356, 0.7619], ["O", 0.6776, 0.3253, 0.6726], ["O", 0.135, 0.2403, 0.7807], ["O", 0.6226, 0.1759, 0.8969], ["Sc", 0.8314, 0.0159, 0.9418], ["O", 0.5, 0.6646, 0.7233], ["O", 0.4241, 0.3246, 0.846], ["O", 0.59, 0.7954, 0.7879], ["N", 0.6824, 0.5178, 0.7257], ["Zr", 0.644, 0.1665, 0.7032], ["O", 0.1353, 0.2397, 0.8403], ["O", 0.0295, 0.8336, 0.9022], ["O", 0.8374, 0.1661, 0.6732], ["O", 0.409, 0.4204, 0.787], ["Sc", 0.9962, 0.6575, 0.9321], ["N", 0.6621, 0.6707, 0.9017], ["O", 0.0137, 0.4448, 0.8382], ["O", 0.829, 0.3272, 0.7203], ["O", 0.8366, 0.1702, 0.9602], ["O", 0.3346, 0.3508, 0.7269], ["Sc", 0.2595, 0.443, 0.7643], ["Sc", 0.8271, 0.996, 0.6975], ["N", 0.1718, 0.338, 0.6739], ["Sc", 0.5142, 0.3652, 0.7507], ["O", 0.0289, 0.5143, 0.9559], ["Sc", 0.5607, 0.4903, 0.8183], ["Zr", 0.6674, 0.6673, 0.7006], ["O", 0.3517, 0.5484, 0.8494], ["O", 0.8323, 0.5525, 0.903], ["O", 0.8556, 0.1398, 0.8446], ["Zr", 0.1581, 0.0149, 0.9314], ["Zr", 0.3533, 0.8352, 0.9317], ["O", 0.4994, 0.825, 0.905], ["Sc", 0.3282, 0.0033, 0.7599], ["Sc", 0.8723, 0.488, 0.8167], ["N", 0.3322, 0.682, 0.6706], ["Zr", 0.4168, 0.8115, 0.8082], ["O", 0.4825, 0.0, 0.9576], ["Sc", 0.3016, 0.3513, 0.88], ["Sc", 0.7571, 0.8848, 0.8136], ["O", 0.3383, 0.8459, 0.7313], ["Sc", 0.8287, 0.494, 0.6977], ["Zr", 0.01, 0.8381, 0.7011], ["O", 0.6761, 0.4619, 0.7868], ["O", 0.1705, 0.6665, 0.903], ["Zr", 0.6044, 0.1793, 0.7952], ["O", 0.5344, 0.5312, 0.9603], ["O", 0.0888, 0.4457, 0.7813], ["O", 0.203, 0.9897, 0.8401], ["O", 0.8145, 0.2984, 0.7969], ["O", 0.3766, 0.5382, 0.9065], ["O", 0.587, 0.1532, 0.8392], ["Zr", 0.0046, 0.3362, 0.7002], ["O", 0.6426, 0.3355, 0.9576], ["O", 0.6632, 0.0008, 0.7208], ["Zr", 0.1861, 0.8584, 0.8705], ["O", 0.8717, 0.0646, 0.7886], ["O", 0.7202, 0.48, 0.8476], ["O", 0.1555, 0.02, 0.7829], ["O", 0.8388, 0.6673, 0.6726], ["O", 0.1647, 0.8327, 0.9556], ["Zr", 0.5268, 0.7, 0.8725], ["Zr", 0.817, 0.6868, 0.8711], ["N", 0.8445, 0.8362, 0.7242], ["O", 0.9862, 0.4783, 0.6725], ["O", 0.3232, 0.1424, 0.9571], ["O", 0.3269, 0.169, 0.6704], ["O", 0.0112, 0.0031, 0.6731], ["O", 0.5172, 0.1815, 0.7335], ["O", 0.8377, 0.6408, 0.9585], ["O", 0.3156, 0.9829, 0.906], ["O", 0.0035, 0.1575, 0.7218], ["O", 0.823, 0.0398, 0.8978], ["Sc", 0.5239, 0.6834, 0.938], ["O", 0.158, 0.1461, 0.8983], ["Zr", 0.1744, 0.5497, 0.8635], ["Zr", 0.2042, 0.1856, 0.6984], ["Zr", 0.3381, 0.5281, 0.694], ["O", 0.9891, 0.6683, 0.7255], ["O", 0.5013, 0.3359, 0.9061], ["O", 0.3318, 0.6632, 0.7757], ["Zr", 0.0593, 0.832, 0.8067], ["Sc", 0.9972, 0.0342, 0.7609], ["N", 0.338, 0.6709, 0.9567], ["Sc", 0.6781, 0.0647, 0.8701], ["O", 0.5045, 0.5297, 0.6709], ["O", 0.5837, 0.8769, 0.8446], ["O", 0.2325, 0.829, 0.7878]]}, "structure_after_r2scan": {"lattice_angstrom": [[9.567, 5.524, 0.0], [-9.567, 5.524, 0.0], [0.0, 0.0, 44.567]], "sites_fractional": [["Ga", 0.9987, 0.4976, 0.6309], ["Ga", 0.1613, 0.8313, 0.627], ["Ga", 0.0002, 0.001, 0.6303], ["Ga", 0.1655, 0.3322, 0.6309], ["Ga", 0.3316, 0.6667, 0.6287], ["Ga", 0.3322, 0.1658, 0.6298], ["Ga", 0.4979, 0.5002, 0.6294], ["Ga", 0.667, 0.8322, 0.6298], ["Ga", 0.5019, 0.0026, 0.6283], ["Ga", 0.665, 0.3315, 0.631], ["Ga", 0.8309, 0.6652, 0.6297], ["Ga", 0.8332, 0.1668, 0.6306], ["N", 0.1621, 0.6642, 0.6147], ["N", 0.3322, 0.9987, 0.615], ["N", 0.1654, 0.166, 0.6152], ["N", 0.3314, 0.4991, 0.6149], ["N", 0.5016, 0.8349, 0.6152], ["N", 0.5001, 0.3335, 0.6161], ["N", 0.6659, 0.6653, 0.6151], ["N", 0.8338, 0.001, 0.6158], ["N", 0.668, 0.1678, 0.6154], ["N", 0.8319, 0.4989, 0.6162], ["N", 0.9955, 0.8328, 0.6151], ["N", 0.9989, 0.3322, 0.6157], ["Ga", 0.1656, 0.6655, 0.5712], ["Ga", 0.3335, 0.0003, 0.5711], ["Ga", 0.1663, 0.1669, 0.5717], ["Ga", 0.3327, 0.4993, 0.5714], ["Ga", 0.5005, 0.8335, 0.5714], ["Ga", 0.5003, 0.3336, 0.5719], ["Ga", 0.6666, 0.6665, 0.5714], ["Ga", 0.8337, 0.0006, 0.5718], ["Ga", 0.6675, 0.1673, 0.5715], ["Ga", 0.8333, 0.4998, 0.572], ["Ga", 0.9987, 0.8335, 0.5712], ["Ga", 0.0001, 0.3332, 0.5719], ["N", 0.0, 0.5, 0.5569], ["N", 0.1667, 0.8333, 0.5569], ["N", 0.0, 0.0, 0.5569], ["N", 0.1667, 0.3333, 0.5569], ["N", 0.3333, 0.6667, 0.5569], ["N", 0.3333, 0.1667, 0.5569], ["N", 0.5, 0.5, 0.5569], ["N", 0.6667, 0.8333, 0.5569], ["N", 0.5, 0.0, 0.5569], ["N", 0.6667, 0.3333, 0.5569], ["N", 0.8333, 0.6667, 0.5569], ["N", 0.8333, 0.1667, 0.5569], ["Ga", 0.0, 0.5, 0.513], ["Ga", 0.1667, 0.8333, 0.513], ["Ga", 0.0, 0.0, 0.513], ["Ga", 0.1667, 0.3333, 0.513], ["Ga", 0.3333, 0.6667, 0.513], ["Ga", 0.3333, 0.1667, 0.513], ["Ga", 0.5, 0.5, 0.513], ["Ga", 0.6667, 0.8333, 0.513], ["Ga", 0.5, 0.0, 0.513], ["Ga", 0.6667, 0.3333, 0.513], ["Ga", 0.8333, 0.6667, 0.513], ["Ga", 0.8333, 0.1667, 0.513], ["N", 0.1667, 0.6667, 0.4986], ["N", 0.3333, 1.0, 0.4986], ["N", 0.1667, 0.1667, 0.4986], ["N", 0.3333, 0.5, 0.4986], ["N", 0.5, 0.8333, 0.4986], ["N", 0.5, 0.3333, 0.4986], ["N", 0.6667, 0.6667, 0.4986], ["N", 0.8333, 1.0, 0.4986], ["N", 0.6667, 0.1667, 0.4986], ["N", 0.8333, 0.5, 0.4986], ["N", 0.0, 0.8333, 0.4986], ["N", 1.0, 0.3333, 0.4986], ["Ga", 0.1667, 0.6667, 0.4547], ["Ga", 0.3333, 1.0, 0.4547], ["Ga", 0.1667, 0.1667, 0.4547], ["Ga", 0.3333, 0.5, 0.4547], ["Ga", 0.5, 0.8333, 0.4547], ["Ga", 0.5, 0.3333, 0.4547], ["Ga", 0.6667, 0.6667, 0.4547], ["Ga", 0.8333, 1.0, 0.4547], ["Ga", 0.6667, 0.1667, 0.4547], ["Ga", 0.8333, 0.5, 0.4547], ["Ga", 0.0, 0.8333, 0.4547], ["Ga", 1.0, 0.3333, 0.4547], ["N", 0.0, 0.5, 0.4404], ["N", 0.1667, 0.8333, 0.4404], ["N", 0.0, 0.0, 0.4404], ["N", 0.1667, 0.3333, 0.4404], ["N", 0.3333, 0.6667, 0.4404], ["N", 0.3333, 0.1667, 0.4404], ["N", 0.5, 0.5, 0.4404], ["N", 0.6667, 0.8333, 0.4404], ["N", 0.5, 0.0, 0.4404], ["N", 0.6667, 0.3333, 0.4404], ["N", 0.8333, 0.6667, 0.4404], ["N", 0.8333, 0.1667, 0.4404], ["Ga", 0.0, 0.5, 0.3965], ["Ga", 0.1667, 0.8333, 0.3965], ["Ga", 0.0, 0.0, 0.3965], ["Ga", 0.1667, 0.3333, 0.3965], ["Ga", 0.3333, 0.6667, 0.3965], ["Ga", 0.3333, 0.1667, 0.3965], ["Ga", 0.5, 0.5, 0.3965], ["Ga", 0.6667, 0.8333, 0.3965], ["Ga", 0.5, 0.0, 0.3965], ["Ga", 0.6667, 0.3333, 0.3965], ["Ga", 0.8333, 0.6667, 0.3965], ["Ga", 0.8333, 0.1667, 0.3965], ["N", 0.1667, 0.6667, 0.3821], ["N", 0.3333, 1.0, 0.3821], ["N", 0.1667, 0.1667, 0.3821], ["N", 0.3333, 0.5, 0.3821], ["N", 0.5, 0.8333, 0.3821], ["N", 0.5, 0.3333, 0.3821], ["N", 0.6667, 0.6667, 0.3821], ["N", 0.8333, 1.0, 0.3821], ["N", 0.6667, 0.1667, 0.3821], ["N", 0.8333, 0.5, 0.3821], ["N", 0.0, 0.8333, 0.3821], ["N", 1.0, 0.3333, 0.3821], ["H", 0.3333, 1.0, 0.3592], ["H", 0.1667, 0.1667, 0.3592], ["H", 0.3333, 0.5, 0.3592], ["H", 0.5, 0.8333, 0.3592], ["H", 0.6667, 0.6667, 0.3592], ["H", 0.6667, 0.1667, 0.3592], ["H", 0.8333, 0.5, 0.3592], ["H", 0.0, 0.8333, 0.3592], ["H", 1.0, 0.3333, 0.3592], ["Ga", 0.0024, 0.5007, 0.9982], ["Ga", 0.1683, 0.8341, 0.9988], ["Ga", 0.0016, 0.0006, 0.0007], ["Ga", 0.1678, 0.3334, 0.0002], ["Ga", 0.3339, 0.6668, 0.999], ["Ga", 0.335, 0.1665, 0.9991], ["Ga", 0.5023, 0.5016, 0.0011], ["Ga", 0.6687, 0.8343, 0.0015], ["Ga", 0.5008, 0.9993, 0.9999], ["Ga", 0.6675, 0.3337, 0.9999], ["Ga", 0.8339, 0.6651, 0.0001], ["Ga", 0.8347, 0.1703, 0.9998], ["N", 0.1676, 0.6681, 0.0137], ["N", 0.3337, 0.9997, 0.014], ["N", 0.1691, 0.167, 0.0139], ["N", 0.3351, 0.5012, 0.0144], ["N", 0.5004, 0.8335, 0.0144], ["N", 0.4996, 0.333, 0.0141], ["N", 0.6701, 0.668, 0.0151], ["N", 0.8362, 0.0021, 0.0146], ["N", 0.6656, 0.1666, 0.0141], ["N", 0.8356, 0.4984, 0.014], ["N", 0.0016, 0.8332, 0.0137], ["N", 0.0019, 0.3361, 0.0142], ["Ga", 0.1667, 0.6668, 0.0576], ["Ga", 0.3331, 0.9998, 0.0579], ["Ga", 0.1674, 0.167, 0.058], ["Ga", 0.3335, 0.5005, 0.0581], ["Ga", 0.4995, 0.8332, 0.0581], ["Ga", 0.4997, 0.333, 0.058], ["Ga", 0.6675, 0.667, 0.0585], ["Ga", 0.8339, 0.0006, 0.0583], ["Ga", 0.6664, 0.1666, 0.058], ["Ga", 0.8341, 0.4995, 0.0578], ["Ga", 0.0004, 0.8331, 0.0579], ["Ga", 0.0002, 0.3342, 0.0579], ["N", 0.0, 0.5, 0.0726], ["N", 0.1667, 0.8333, 0.0726], ["N", 0.0, 0.0, 0.0726], ["N", 0.1667, 0.3333, 0.0726], ["N", 0.3333, 0.6667, 0.0726], ["N", 0.3333, 0.1667, 0.0726], ["N", 0.5, 0.5, 0.0726], ["N", 0.6667, 0.8333, 0.0726], ["N", 0.5, 0.0, 0.0726], ["N", 0.6667, 0.3333, 0.0726], ["N", 0.8333, 0.6667, 0.0726], ["N", 0.8333, 0.1667, 0.0726], ["Ga", 0.0, 0.5, 0.1166], ["Ga", 0.1667, 0.8333, 0.1166], ["Ga", 0.0, 0.0, 0.1166], ["Ga", 0.1667, 0.3333, 0.1166], ["Ga", 0.3333, 0.6667, 0.1166], ["Ga", 0.3333, 0.1667, 0.1166], ["Ga", 0.5, 0.5, 0.1166], ["Ga", 0.6667, 0.8333, 0.1166], ["Ga", 0.5, 0.0, 0.1166], ["Ga", 0.6667, 0.3333, 0.1166], ["Ga", 0.8333, 0.6667, 0.1166], ["Ga", 0.8333, 0.1667, 0.1166], ["N", 0.1667, 0.6667, 0.1309], ["N", 0.3333, 1.0, 0.1309], ["N", 0.1667, 0.1667, 0.1309], ["N", 0.3333, 0.5, 0.1309], ["N", 0.5, 0.8333, 0.1309], ["N", 0.5, 0.3333, 0.1309], ["N", 0.6667, 0.6667, 0.1309], ["N", 0.8333, 1.0, 0.1309], ["N", 0.6667, 0.1667, 0.1309], ["N", 0.8333, 0.5, 0.1309], ["N", 0.0, 0.8333, 0.1309], ["N", 1.0, 0.3333, 0.1309], ["Ga", 0.1667, 0.6667, 0.1748], ["Ga", 0.3333, 1.0, 0.1748], ["Ga", 0.1667, 0.1667, 0.1748], ["Ga", 0.3333, 0.5, 0.1748], ["Ga", 0.5, 0.8333, 0.1748], ["Ga", 0.5, 0.3333, 0.1748], ["Ga", 0.6667, 0.6667, 0.1748], ["Ga", 0.8333, 1.0, 0.1748], ["Ga", 0.6667, 0.1667, 0.1748], ["Ga", 0.8333, 0.5, 0.1748], ["Ga", 0.0, 0.8333, 0.1748], ["Ga", 1.0, 0.3333, 0.1748], ["N", 0.0, 0.5, 0.1892], ["N", 0.1667, 0.8333, 0.1892], ["N", 0.0, 0.0, 0.1892], ["N", 0.1667, 0.3333, 0.1892], ["N", 0.3333, 0.6667, 0.1892], ["N", 0.3333, 0.1667, 0.1892], ["N", 0.5, 0.5, 0.1892], ["N", 0.6667, 0.8333, 0.1892], ["N", 0.5, 0.0, 0.1892], ["N", 0.6667, 0.3333, 0.1892], ["N", 0.8333, 0.6667, 0.1892], ["N", 0.8333, 0.1667, 0.1892], ["Ga", 0.0, 0.5, 0.2331], ["Ga", 0.1667, 0.8333, 0.2331], ["Ga", 0.0, 0.0, 0.2331], ["Ga", 0.1667, 0.3333, 0.2331], ["Ga", 0.3333, 0.6667, 0.2331], ["Ga", 0.3333, 0.1667, 0.2331], ["Ga", 0.5, 0.5, 0.2331], ["Ga", 0.6667, 0.8333, 0.2331], ["Ga", 0.5, 0.0, 0.2331], ["Ga", 0.6667, 0.3333, 0.2331], ["Ga", 0.8333, 0.6667, 0.2331], ["Ga", 0.8333, 0.1667, 0.2331], ["N", 0.1667, 0.6667, 0.2475], ["N", 0.3333, 1.0, 0.2475], ["N", 0.1667, 0.1667, 0.2475], ["N", 0.3333, 0.5, 0.2475], ["N", 0.5, 0.8333, 0.2475], ["N", 0.5, 0.3333, 0.2475], ["N", 0.6667, 0.6667, 0.2475], ["N", 0.8333, 1.0, 0.2475], ["N", 0.6667, 0.1667, 0.2475], ["N", 0.8333, 0.5, 0.2475], ["N", 0.0, 0.8333, 0.2475], ["N", 1.0, 0.3333, 0.2475], ["H", 0.3333, 1.0, 0.2704], ["H", 0.1667, 0.1667, 0.2704], ["H", 0.3333, 0.5, 0.2704], ["H", 0.5, 0.8333, 0.2704], ["H", 0.6667, 0.6667, 0.2704], ["H", 0.6667, 0.1667, 0.2704], ["H", 0.8333, 0.5, 0.2704], ["H", 0.0, 0.8333, 0.2704], ["H", 1.0, 0.3333, 0.2704], ["O", 0.8843, 0.8585, 0.8472], ["Sc", 0.5171, 0.1706, 0.9328], ["Zr", 0.1739, 0.483, 0.9337], ["O", 0.4952, 0.0113, 0.6708], ["Zr", 0.6628, 0.4989, 0.9317], ["O", 0.1029, 0.3974, 0.8915], ["O", 0.1694, 0.3427, 0.9592], ["Sc", 0.238, 0.1658, 0.8115], ["O", 0.691, 0.831, 0.6705], ["O", 0.1532, 0.9984, 0.725], ["O", 0.6241, 0.6466, 0.8393], ["O", 0.1655, 0.4833, 0.7249], ["Sc", 0.5128, 0.8307, 0.7479], ["O", 0.6733, 0.8397, 0.9599], ["Zr", 0.9685, 0.0481, 0.8673], ["N", 0.948, 0.6132, 0.7869], ["O", 0.3931, 0.1679, 0.7861], ["Sc", 0.5588, 0.2698, 0.8674], ["O", 0.2727, 0.7643, 0.8481], ["O", 0.1518, 0.829, 0.6693], ["O", 0.857, 0.7994, 0.7876], ["O", 0.0032, 0.0015, 0.9581], ["Sc", 0.8235, 0.6449, 0.7568], ["Zr", 0.9684, 0.2433, 0.8058], ["O", 0.0004, 0.6891, 0.8507], ["N", 0.4774, 0.9655, 0.78], ["Zr", 0.3237, 0.8415, 0.6876], ["Sc", 0.1166, 0.617, 0.7627], ["O", 0.6698, 0.3205, 0.6725], ["O", 0.1303, 0.2254, 0.7819], ["O", 0.6136, 0.1532, 0.8956], ["Sc", 0.8306, 0.0099, 0.941], ["O", 0.4927, 0.6608, 0.7227], ["O", 0.3995, 0.3085, 0.8462], ["O", 0.5759, 0.7939, 0.7868], ["N", 0.6727, 0.5123, 0.7258], ["Zr", 0.6362, 0.1615, 0.7037], ["O", 0.1088, 0.219, 0.8413], ["O", 0.0318, 0.8477, 0.9033], ["O", 0.8304, 0.1603, 0.673], ["O", 0.4181, 0.4321, 0.7831], ["Sc", 0.9955, 0.6669, 0.9326], ["N", 0.6468, 0.654, 0.9004], ["O", 0.9801, 0.4122, 0.8372], ["O", 0.8227, 0.3231, 0.7199], ["O", 0.8306, 0.1615, 0.9595], ["O", 0.323, 0.3424, 0.7263], ["Sc", 0.2482, 0.4283, 0.7646], ["Sc", 0.8173, 0.9906, 0.6976], ["N", 0.1652, 0.3337, 0.6736], ["Sc", 0.5012, 0.3546, 0.75], ["O", 0.0269, 0.5198, 0.9562], ["Sc", 0.5407, 0.4607, 0.8174], ["Zr", 0.6579, 0.6622, 0.7006], ["O", 0.3082, 0.5349, 0.8495], ["O", 0.8319, 0.5548, 0.9036], ["O", 0.8321, 0.0839, 0.8411], ["Zr", 0.1625, 0.0255, 0.9312], ["Zr", 0.3517, 0.8338, 0.931], ["O", 0.4928, 0.8152, 0.9039], ["Sc", 0.2987, 0.9794, 0.7614], ["Sc", 0.8395, 0.4476, 0.8136], ["N", 0.3249, 0.677, 0.6707], ["Zr", 0.3975, 0.7975, 0.808], ["O", 0.4821, 0.9935, 0.9578], ["Sc", 0.2568, 0.3448, 0.8756], ["Sc", 0.7408, 0.8751, 0.8126], ["O", 0.3174, 0.8315, 0.7313], ["Sc", 0.8208, 0.4874, 0.6974], ["Zr", 0.0026, 0.8321, 0.7004], ["O", 0.6475, 0.4008, 0.7881], ["O", 0.1646, 0.6766, 0.9036], ["Zr", 0.5819, 0.166, 0.7928], ["O", 0.5304, 0.5266, 0.96], ["O", 0.0711, 0.4252, 0.7809], ["O", 0.1743, 0.9874, 0.8419], ["O", 0.7933, 0.2606, 0.7947], ["O", 0.3629, 0.5231, 0.9059], ["O", 0.5726, 0.1367, 0.8374], ["Zr", 0.997, 0.3302, 0.7002], ["O", 0.6494, 0.3335, 0.9585], ["O", 0.6514, 0.9937, 0.7204], ["Zr", 0.1798, 0.8596, 0.8719], ["O", 0.8613, 0.0464, 0.7854], ["O", 0.7039, 0.457, 0.8474], ["O", 0.1255, 0.9879, 0.7842], ["O", 0.8318, 0.6616, 0.6725], ["O", 0.166, 0.838, 0.9559], ["Zr", 0.4991, 0.6745, 0.8714], ["Zr", 0.7899, 0.6568, 0.8692], ["N", 0.8394, 0.8319, 0.7239], ["O", 0.9789, 0.4734, 0.6723], ["O", 0.3297, 0.1467, 0.9572], ["O", 0.3191, 0.1637, 0.6704], ["O", 0.0049, 0.9977, 0.6727], ["O", 0.5145, 0.1766, 0.7349], ["O", 0.8358, 0.6428, 0.959], ["O", 0.3163, 0.9877, 0.9058], ["O", 0.9959, 0.1519, 0.7211], ["O", 0.8167, 0.0182, 0.8963], ["Sc", 0.5206, 0.6769, 0.9368], ["O", 0.1416, 0.1454, 0.8981], ["Zr", 0.1337, 0.5504, 0.8618], ["Zr", 0.1941, 0.1791, 0.6981], ["Zr", 0.33, 0.5227, 0.6943], ["O", 0.9804, 0.6628, 0.7255], ["O", 0.5183, 0.3274, 0.9074], ["O", 0.3139, 0.6478, 0.7759], ["Zr", 0.0281, 0.8038, 0.809], ["Sc", 0.986, 0.0166, 0.7591], ["N", 0.3369, 0.6706, 0.956], ["Sc", 0.6623, 0.038, 0.8687], ["O", 0.4965, 0.5248, 0.6708], ["O", 0.5617, 0.8535, 0.844], ["O", 0.2074, 0.8068, 0.7897]]}, "definitions": "The barrier for holes is the channel's valence edge less the insulator's, and that for electrons is the insulator's conduction edge less the channel's. By our own rule, the glass's valence edge passes over one filled level for every 20 anions, which in oxides usually puts it 0.2 to 0.7 eV under the highest, and with nitrogen can put it further. Its conduction edge passes over up to as many empty levels that are spread over fewer than ten atoms.", "run_times": ["r²SCAN and HSE06 on the channel's crystal (4 atoms): 11 s on 16 vCPUs (Intel Xeon).", "melt, quench and vibrations of the glass with PET-MAD, 6 runs (101 atoms): 1,483 to 1,825 s each on 4 vCPUs (AMD EPYC, Intel Xeon).", "r²SCAN relaxation of the glass in the DFT code, 6 runs (101 atoms): 149 to 513 s each on 16 vCPUs (AMD EPYC, Intel Xeon).", "levels of the glass in the DFT code, once with HSE06 and twice with dielectric-dependent PBE0, 6 runs (101 atoms): 210 to 530 s each on 16 vCPUs (AMD EPYC, Intel Xeon).", "melt and quench of the insulator on the channel with PET-MAD, 10 runs (283 atoms): 1,057 to 1,893 s each on 16 vCPUs (AMD EPYC, Intel Xeon).", "r²SCAN relaxation of the stack in the DFT code, 10 runs (373 atoms): 391 to 630 s each on 16 vCPUs (AMD EPYC, Intel Xeon)."]}